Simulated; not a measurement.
{"formula": "CaPd6Sn4", "space_group": "P-6m2", "property": "optical response and colour of a metal", "method": {"name": "r²SCAN", "program": "dft", "known_error": "In our tests on 21 metals, its reflectance near 633 nm missed the measured one by 4 percentage points in the median, but by 19 to 28 in copper, TiN and AuAl₂, and in an earlier test by 38 in VN."}, "notes": ["The spectrum is that of independent particles, without local fields or spin–orbit coupling. The free electrons' damping isn't calculated, but taken as 0.1 eV. The transitions between bands are smeared by 0.1 eV, and their lifetimes, which would smooth peaks and dips, are left out.", "A reflectance is a flat surface's at normal incidence, and the colour is that of its mirror reflection in daylight. They and ε are means over polarisations. The film is free-standing and has that mean ε, and the sunlight is AM1.5G. The sphere is far smaller than the wavelength, and a value for a range is a mean over photon energy. The dip is the lowest clear local minimum from 390 to 750 nm, and its place is only rough.", "The lowest plasmon is taken as the first energy at which ε₁ rises through zero with an ε₂ under 2, or under 5 if that zero is sharp. The strongest peak of energy loss can lie far higher. Over 8 eV ε₁ often grazes zero, so the plasmon can be many eV wide, and another zero could have counted. Its energy hasn't been tested against measurement."], "values": {"unscreened_plasma_energy_of_free_electrons_eV": 3.69, "least_unscreened_plasma_energy_over_polarisations_eV": 3.4, "polarisation_of_plasmon_and_onset": "along c", "lowest_plasmon_eV": 13.29, "interband_onset_eV": null, "reflectance_percent": {"450 nm": 52, "550 nm": 56, "633 nm": 53, "650 nm": 52}, "permittivity_at_633_nm": {"ε1": -0.92, "ε2": 17}, "dip_in_reflectance": {"wavelength_nm": 660, "reflectance_percent": 52}, "interband_ε2": {"0.5 eV": 77, "0.75 eV": 65, "1 eV": 46, "1.25 eV": 30, "1.5 eV": 17, "2 eV": 18, "3 eV": 10, "5 eV": 6.5}, "plasmonic_quality_−ε1/ε2_at_633_nm": 0.05, "colour_CIELAB": {"L*": 79, "a*": -2, "b*": 3, "C*": 4}, "sunlight_absorbed_by_an_opaque_piece_percent": 38, "daylight_through_a_10_nm_film_percent": 27, "width_of_hyperbolic_range_eV": 0.0, "absorption_of_a_small_sphere_in_water_um2_per_um3": {"400 to 700 nm": 20, "700 to 1350 nm": 5.8}, "mean_interband_ε2_from_800_to_2500_nm": 45}, "structure": {"cell": {"a": 7.689, "c": 4.132}, "sites": [["Ca", "1a", 0, 0, 0], ["Pd", "3j", 0.5366, 0.4634, 0], ["Pd", "3k", 0.2029, 0.7971, 0.5], ["Sn", "1c", "1/3", "2/3", 0], ["Sn", "3k", 0.8095, 0.1905, 0.5]], "relaxed_in": "r²SCAN", "starting_structure": "a calculated one from the Alexandria database"}, "ground_state": {"method": "r²SCAN", "program": "dft", "energy_above_hull_meV_per_atom": 6, "magnetic_order": "none"}, "notes_on_the_results": {"notes": ["The free electrons' plasma energy is 3.69 eV (3.4 across c and 4.2 along c). The plasmon is given for light polarised along c, where the crystal conducts best. That polarisation's ε₁ first rises through zero at 2.36 eV, but with an ε₂ of 11 that is too damped to count as a plasmon. The lowest zero that is sharp, or has little loss, is the plasmon at 13.29 eV.", "For light polarised along c, the ε₂ of the transitions between bands is already over 1 at 0.3 eV, the lowest energy that is looked at, so no onset is given. A clear window, in which it stays under 1 just above the plasmon, is looked for only where the plasmon lies under 5 eV.", "At 633 nm, depending on the polarisation, it reflects 53% across c and 51% along c, a contrast of 2 points.", "The absorption of a small sphere of it in water has no strong, clear peak between 0.5 and 5 eV, but rises to 69 μm² per μm³ by 5 eV. The sphere's plasmon needs ε₁ near −3.5 and a small ε₂.", "From 3.69 eV to 4.38 eV, ε₁ is negative for one polarisation and positive for another, and that is the widest of several such stretches. But to count as hyperbolic it has to be larger in size than ε₂ in both, and no such range is 0.05 eV wide. Within that stretch it comes nearest at 3.86 eV, where ε is −1.2 + 7.2i across c and 1.3 + 7.3i along c."]}, "run_times": {"this_property": ["r²SCAN single point with independent-particle optics (11 atoms, 396 k-points, 186 bands, k·p interpolation between the k-points): 3.3 min on 4 vCPUs (AMD EPYC)."]}}